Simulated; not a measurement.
{"formula": "CsLi3Cl4", "space_group": "Cmcm", "property": "spin–orbit splittings at the band edges", "method": {"name": "r²SCAN with spin–orbit coupling", "program": "dft", "known_error": "In our tests on 11 semiconductors with no atom heavier than tellurium, r²SCAN's split-off energies were typically 5% under the measured ones (in Carrier and Wei, arXiv:cond-mat/0403409), while its gaps are usually too narrow, and its spin splittings have had only one test against measurement (Sakano et al., arXiv:1205.3005)."}, "notes": ["The bands, and so the gap, were made self-consistent with spin–orbit coupling, with no atom moved.", "The crystal has an inversion, which with time reversal keeps every level twofold, so no band's spins are split.", "The remaining notes are on the crystal's structure and ground state.", "The gap of a halide in r²SCAN is typically 25 to 35% too narrow, by our tests."], "structure": {"cell": {"a": 4.514, "b": 31.326, "c": 5.226}, "sites": [["Cs", "4c", 0, 0.1535, 0.25], ["Li", "4c", 0, 0.033, 0.25], ["Li", "4c", 0, 0.2738, 0.25], ["Li", "4c", 0, 0.4269, 0.25], ["Cl", "4c", 0, 0.3494, 0.25], ["Cl", "4c", 0, 0.5641, 0.25], ["Cl", "4c", 0, 0.7432, 0.25], ["Cl", "4c", 0, 0.9572, 0.25]], "relaxed_in": "r²SCAN", "starting_structure": "a calculated one from the Materials Project"}, "values": {"r²SCAN_gap_without_the_coupling_eV": 6.18, "r²SCAN_gap_with_the_coupling_eV": 6.17, "valence_top_at": "Γ", "conduction_bottom_at": "Γ", "valence_spin_splitting_meV": 0, "valence_spin_splitting_coefficient_α_eV_Å": 0, "conduction_spin_splitting_meV": 0, "conduction_spin_splitting_coefficient_α_eV_Å": 0}, "ground_state": {"method": "r²SCAN", "program": "dft", "energy_above_hull_meV_per_atom": 18, "magnetic_order": "none"}, "notes_on_the_results": {"notes": ["Without the coupling, neither edge is a threefold level that lies clear of the other bands, so no split-off energy is given."]}, "run_times": {"this_property": ["r²SCAN+SOC single point with band energies (16 atoms, 30 k-points, with a search for the band edges over many further k-points): 17 s on 16 vCPUs (Intel Xeon)."]}}